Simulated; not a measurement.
{"formula": "Sc2ZrCu", "space_group": "P4/mmm", "property": "relaxed structure and formation energy", "method": {"name": "r²SCAN", "program": "dft", "known_error": "On alloys and other crystals with few anions or none in our tests, it missed measured formation enthalpies by 0.05 eV per atom and volumes by 1.5% on average. Its competing phases and elements may have used any of our builds. Put on one zero, their energies agreed within 0.13 meV per atom in nine of ten, but about one magnetic run in fifty ended in another state."}, "notes": ["A learned potential took the relaxation's first steps, and DFT finished it. No distortion of lower symmetry was looked for, except any that an order of spins or orbitals brings, so the crystal may be unstable against one.", "The hull is built from a list of measured and predicted phases of these elements, in the same method. Most of those were relaxed by a learned potential and then loosely by DFT, which in a few left the potential's cell as it was.", "In our tests the cohesive energies of 22 transition metals missed by 0.4 eV per atom on average, and a compound carries its elements' errors in proportion.", "The states at the Fermi level are averaged over about 0.1 eV.", "The formation energy is relative to hcp Sc (ferromagnetic in r²SCAN, unlike the real metal; the moments lower that metal by about 40 meV per Sc atom), ω-Zr (lower in r²SCAN than its usual form) and fcc Cu.", "Our list of phases has no other structure of this formula, so none was compared."], "values": {"formation_energy_eV_per_atom": -0.105, "energy_above_hull_meV_per_atom": 52, "cohesive_energy_eV_per_atom": 4.52, "band_gap_eV": 0.0, "states_at_fermi_level_per_eV_per_atom": 0.94, "unenhanced_sommerfeld_coefficient_mJ_per_K2_per_mol_of_atoms": 2.22, "density_g_per_cm3": 4.98, "volume_Å3_per_atom": 20.41, "magnetic_order": "none", "list_of_orders": [{"order": "spins opposed in all of the Zr–Zr pairs at 3.19 Å (0.2 μB on Zr)", "energy_meV_per_magnetic_atom": -2.4}, {"order": "no moments", "energy_meV_per_magnetic_atom": 0}], "dimensions_of_bonding": 3, "is_polar": false, "nearest_neighbours_Å": {"Sc–Cu": 2.81, "Zr–Zr": 3.19}, "neighbours": {"Sc": "4 Cu at 2.81 Å, 5 Sc (4 at 3.19 and 1 at 3.35 Å) and 4 Zr at 3.25 Å", "Zr": "4 Zr at 3.19 Å and 8 Sc at 3.25 Å [cuboctahedron]", "Cu": "8 Sc at 2.81 Å and 4 Cu at 3.19 Å [distorted cuboctahedron]"}, "lowest_mixture_of_other_formulas": [{"formula": "Sc2Cu", "space_group": "Pnma", "share_of_atoms": 0.656, "formation_energy_eV_per_atom": -0.205, "structure_is_by_analogy": true}, {"formula": "ScZr8", "space_group": "P6/mmm", "share_of_atoms": 0.281, "formation_energy_eV_per_atom": -0.02, "structure_is_by_analogy": true}, {"formula": "ScCu", "space_group": "Pm-3m", "share_of_atoms": 0.062, "formation_energy_eV_per_atom": -0.27, "structure_is_from": "the Materials Project"}], "energy_above_that_mixture_meV_per_atom": 52}, "structure": {"cell": {"a": 3.19, "c": 8.022}, "sites": [["Sc", "2g", 0, 0, 0.2914], ["Zr", "1c", 0.5, 0.5, 0], ["Cu", "1d", 0.5, 0.5, 0.5]], "relaxed_in": "r²SCAN", "before_relaxation": {"source": "a calculated one from the Alexandria database", "space_group": "P4/mmm", "cell": {"a": 3.203, "c": 7.993}, "sites": [["Sc", "2g", 0, 0, 0.2857], ["Zr", "1c", 0.5, 0.5, 0], ["Cu", "1d", 0.5, 0.5, 0.5]]}}, "notes_on_the_results": {"notes": ["No state is clearly lower than this one, of those found from ten collinear starts. The list's distances and energies, per Zr, are from rougher runs with fewer k-points, on the structure relaxed from parallel spins. With the two compared states relaxed and with the full k-points, the lowest of them lies 0.4 meV per Zr below this state, which is too little to count."]}, "run_times": {"relaxation_and_ground_state": ["The learned potential PET-MAD, first guess at the structure, which DFT may not use (4 atoms): 12 s on 4 vCPUs (AMD EPYC).", "r²SCAN single point, 20 runs: from 5 s (4 atoms, 384 k-points, light settings) to 28 s (8 atoms, 256 k-points, spin-polarised, light settings) on 4 vCPUs (AMD EPYC), summing to 4.5 min.", "r²SCAN single point (8 atoms, 1,280 k-points, spin-polarised): 22 s on 16 vCPUs (AMD EPYC).", "r²SCAN relaxation (4 atoms, 432 k-points, 6 steps): 13 s on 4 vCPUs (AMD EPYC).", "r²SCAN relaxation (4 atoms, 2,560 k-points, 4 steps): 7 s on 16 vCPUs (AMD EPYC).", "r²SCAN single point with band energies (4 atoms, 576 k-points, bands at 256 k-points): 16 s on 4 vCPUs (AMD EPYC).", "Together these used 28 vCPU-minutes."]}}